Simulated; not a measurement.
{"formula": "LiGdOS", "space_group": "P4/nmm", "property": "relaxed structure and formation energy", "method": {"name": "r²SCAN", "program": "dft", "known_error": "On compounds other than oxides and halides in our tests, it missed measured formation enthalpies by 0.06 eV per atom and volumes by 1.6% on average. Its competing phases and elements may have used any of our builds. Put on one zero, their energies agreed within 0.13 meV per atom in nine of ten, but about one magnetic run in fifty ended in another state."}, "notes": ["A learned potential took the relaxation's first steps, and DFT finished it. No distortion of lower symmetry was looked for, except any that an order of spins or orbitals brings, so the crystal may be unstable against one.", "The hull is built from a list of measured and predicted phases of these elements, in the same method. Most of those were relaxed by a learned potential and then loosely by DFT, which in a few left the potential's cell as it was.", "Our list of phases has no other structure of this formula, so none was compared.", "The gap in r²SCAN is typically 20 to 30% too narrow, by our tests.", "r²SCAN can choose the wrong magnetic order, or give one to a crystal that really has none."], "values": {"formation_energy_eV_per_atom": -2.664, "energy_above_hull_meV_per_atom": 41, "cohesive_energy_eV_per_atom": 5.51, "band_gap_eV": 3.53, "gap_is_direct": true, "least_direct_gap_eV": 3.53, "density_g_per_cm3": 5.5, "volume_Å3_per_atom": 16.03, "magnetic_order": "antiferromagnetic", "kind_of_order_is_decided_in_this_method": true, "net_moment_μB_per_formula_unit": 0.0, "dimensions_of_bonding": 3, "is_polar": false, "nearest_neighbours_Å": {"Gd–O": 2.26, "Li–S": 2.42}, "neighbours": {"Li": "4 S at 2.42 Å [LiS₄ tetrahedron]", "Gd": "4 O at 2.26 Å and 4 S at 3.20 Å", "O": "4 Gd at 2.26 Å", "S": "4 Li at 2.42 Å and 4 Gd at 3.20 Å"}, "shortest_distances_of_other_pairs_Å": {"Li–Li": 2.73, "Gd–Gd": 3.59, "Li–Gd": 3.68}, "lowest_mixture_of_other_formulas": [{"formula": "Gd2O2S", "space_group": "P-3m1", "share_of_atoms": 0.625, "formation_energy_eV_per_atom": -3.422, "structure_is_from": "the Materials Project"}, {"formula": "Li2S", "space_group": "Fm-3m", "share_of_atoms": 0.375, "formation_energy_eV_per_atom": -1.511, "structure_is_from": "the Materials Project"}], "energy_above_that_mixture_meV_per_atom": 41}, "structure": {"origin_choice": 2, "cell": {"a": 3.863, "c": 8.596}, "sites": [["Li", "2a", 0.75, 0.25, 0], ["Gd", "2c", 0.25, 0.25, 0.3642], ["O", "2b", 0.75, 0.25, 0.5], ["S", "2c", 0.25, 0.25, 0.83]], "relaxed_in": "r²SCAN", "before_relaxation": {"source": "a calculated one from the Open Quantum Materials Database", "space_group": "P4/nmm", "origin_choice": 2, "cell": {"a": 3.859, "c": 8.555}, "sites": [["Li", "2a", 0.75, 0.25, 0], ["Gd", "2c", 0.25, 0.25, 0.3648], ["O", "2b", 0.75, 0.25, 0.5], ["S", "2c", 0.25, 0.25, 0.8292]]}}, "notes_on_the_results": {"notes": ["Through its 4 S, Li shares edges with 4 Li and 4 Gd, and corners with 4 Li (Li–S–Li 106°) and 8 Gd. Through its 4 O and 4 S, Gd shares faces with 4 Gd, edges with 4 Li and 4 Gd, and corners with 8 Li and 4 Gd.", "The formation energy is relative to bcc Li, ferromagnetic hcp Gd, O₂ molecules and orthorhombic S₈.", "The band gap is direct, at Γ."]}, "run_times": {"relaxation_and_ground_state": ["The learned potential PET-OMat, first guess at the structure, which DFT may not use (8 atoms): 9 s on 4 vCPUs (AMD EPYC).", "r²SCAN single point, 11 runs (spin-polarised): from 9 s (8 atoms, 75 k-points, light settings) to 32 s (32 atoms, 16 k-points, light settings) on 4 vCPUs (Intel Xeon), summing to 2.8 min.", "r²SCAN relaxation (8 atoms, 72 k-points, spin-polarised, 5 steps): 19 s on 4 vCPUs (Intel Xeon).", "r²SCAN single point with band energies, 2 runs (8 atoms, 294 k-points, spin-polarised): 30 s (bands at 3 k-points) and 41 s (bands at 63 k-points) on 4 vCPUs (Intel Xeon).", "Together these used 18 vCPU-minutes."]}}